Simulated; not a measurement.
{"layers_of": "CH3CH(CH2)CH3", "formula": "C4H9", "series": "Only the coverage changes.", "abbreviations": {"CH3CH(CH2)CH3": "isobutyl, C4H9"}, "face": "θ-CuAl₂(001)", "about": "Part of a network of reactions for the thermal atomic layer deposition of CuAl2 on itself. The slab was cut from the crystal at rev-vdW-DF2's lattice (a = 6.044, c = 4.870 Å), and is 7.1 Å thick, with its lowest 55% of atoms held and Al outermost. In rev-vdW-DF2 it had the lowest surface energy of 29 endings of 9 low-index faces that aren't polar, each in its smallest cell, at chemical potentials midway between those of the film's equilibria with its two neighbouring solids. In rev-vdW-DF2's tests of this slab with Cl, CO and an adatom, a finer k-mesh than the energies' moved an energy of adsorption by up to 0.07 eV (5.8%), a wider cell (where the site was the same) by 0.02 eV (1.8%), and more held layers by 0.10 eV (8.0%), where the percentages are of those energies' mean size. The film is taken to be this form of the crystal, though it may grow in another, or be amorphous.", "method": "Plane-wave PAW DFT in our DFT code. rev-vdW-DF2 made the structures and vibrations, from starts that learned potentials proposed, and r²SCAN+rVV10, optB88-vdW and RPBE are single points on those structures. optB88-vdW is close kin to rev-vdW-DF2, so their agreement shows little. RPBE has no dispersion, so it binds large fragments too weakly, to the slab and to each other. A star marks what is adsorbed. Energies are electronic, with no zero-point energy unless they say so. PET-MAD ran with D3 dispersion. The slab is Al64Cu24, with its lowest 48 atoms held, in a cell of 1.46 nm² by 27.5 Å, with a dipole correction. Its k-mesh is 3×3 for structures and 3×3 for energies, which are extrapolated from a Gaussian smearing of 0.2 eV. Each energy had a search for lower electronic states. rev-vdW-DF2's also tested for a magnet, and the other methods have spin only where it found one. Each layer is the lowest that was found with every copy whole and touching the slab, and with no atom of the slab over about 1.8 Å from its site. It has to repeat with the cell, so an order that doesn't fit is missed. Copies may not come within bonding distance, of about 1.25 single bonds, except by metal, Si or B atoms, or as bare P. Nothing here tests a layer against breaking up, or against a compound of the film.", "known_errors": ["Against 9 binding energies of H, O and small molecules on Ru, Rh and Ir, derived from measurements, the mean absolute error was 0.33 eV (29% of the mean size) in rev-vdW-DF2, 0.49 (43%) in r²SCAN+rVV10, 0.33 (29%) in optB88-vdW and 0.29 (25%) in RPBE. In rev-vdW-DF2, all of them were too strong. RPBE's error is mostly that of NH₃ and two alkanes, which it binds too weakly or not at all. In rev-vdW-DF2, 7 differences between them of over 0.2 eV (0.61 on average) were 25% off, and 100% had the right sign. So rev-vdW-DF2 missed our pass mark (0.2 eV and 25%, with differences under 50% off and 85% right in sign). Trends between faces are barely tested. No measured case had a halogen, a precursor or a large ligand, or was on Mo or a compound.", "Against the 7 densest layers seen in vacuum on Ru and Rh, the mean absolute error was 0.10 of a layer (17% of the mean size) in rev-vdW-DF2, 0.14 (23%) in r²SCAN+rVV10, 0.10 (17%) in optB88-vdW and 0.08 (14%) in RPBE. Ours end where one more molecule binds by under 30 kT, partly at assumed temperatures, and Cl's and Br's were 56% and 31% too dense in rev-vdW-DF2, though slow sticking may limit the measured ones. Against 2 measured falls of binding with coverage on Ru, the mean absolute error was 0.18 eV (41% of the mean size) in rev-vdW-DF2, 0.15 (34%) in r²SCAN+rVV10, 0.18 (40%) in optB88-vdW and 0.07 (16%) in RPBE. So rev-vdW-DF2 met our pass mark (20% in the layers, and 0.2 eV and 50% in the falls). No measured case was of a large ligand, or on Mo or a compound.", "For 42 random fragments and faces, a search twice as long from another seed differed by 0.010 eV a copy on average over 216 counts (4% of their mean change with coverage), and 0.24 at worst, where no atom of the slab had moved by over 0.8 Å. Where one had, it was 0.037 eV a copy on average over 69 counts (11% of their mean change with coverage), and 0.23 at worst.", "In 54 random cases with no spin in the narrower cells, VASP's r²SCAN+rVV10 gave the changes in a copy's mean energy with coverage within 0.011 eV of this program's on average (2.4% of their mean size), and 0.05 eV at worst."], "search": "At each count the learned potential PET-MAD began 80 to 96 relaxations, of ordered and random arrangements and of changes to the lowest. Another learned potential also ranked the lowest, with short anneals. DFT relaxed up to 5 of each count, and a lower one may exist.", "reaction": "4 CH4(g) → CH3CH(CH2)CH3* + 3.5 H2(g)", "how_to_read": "A further copy's energy is the mean for those added since the row before. Structures have z from the clean slab's highest atom, and leave out H. Distances between copies leave out H.", "clean_face_in_rev-vdW-DF2": {"sides_Å": [[12.09, 0.0], [0.0, 12.09]], "repeats_of_its_smallest_cell": 4, "work_function_eV": 4.06, "highest_atoms_Å": "Al 0.95 2.08 -2.29; Al 0.95 8.12 -2.29; Al 6.99 2.08 -2.29; Al 6.99 8.12 -2.29; Al 2.08 5.10 -2.29; Al 2.08 11.14 -2.29; Al 8.12 5.10 -2.29; Al 8.12 11.14 -2.29; Al 3.97 0.94 -2.29; Al 3.97 6.99 -2.29; Al 10.01 0.95 -2.29; Al 10.01 6.99 -2.29; Al 5.10 3.97 -2.29; Al 5.10 10.01 -2.29; Al 11.14 3.97 -2.29; Al 11.14 10.01 -2.29; Cu 3.02 3.02 -0.98; Cu 3.02 9.07 -0.98; Cu 9.07 3.02 -0.98; Cu 9.07 9.07 -0.98; Cu 0.00 0.00 -0.98; Cu 0.00 6.04 -0.98; Cu 6.05 0.00 -0.98; Cu 6.04 6.05 -0.98; Al 3.95 5.12 0.00; Al 3.95 11.16 0.00; Al 9.99 5.12 0.00; Al 9.99 11.16 0.00; Al 5.12 2.09 0.00; Al 5.12 8.14 0.00; Al 11.16 2.09 0.00; Al 11.16 8.14 0.00; Al 0.93 3.95 0.00; Al 0.92 9.99 0.00; Al 6.97 3.95 0.00; Al 6.97 9.99 0.00; Al 2.10 0.93 0.00; Al 2.10 6.97 0.00; Al 8.14 0.93 0.00; Al 8.14 6.97 0.00"}, "layers": [{"copies": 1, "per_nm²": 0.7, "each_further_copy_eV": {"rev-vdW-DF2": 1.96, "r²SCAN+rVV10": 2.3, "optB88-vdW": 1.86, "RPBE": 3.0, "range": "1.14 eV, 50% of their mean size (0.44 eV without RPBE)", "signs": "agree"}, "in_rev-vdW-DF2": {"copies_by_their_bonds": {"C to 1 Al": 1}, "bonds_to_the_slab_Å": {"C–Al": "2.02"}, "mean_bader_charge_e": -0.74, "work_function_eV": 4.05, "largest_move_of_a_slab_atom_Å": 0.58, "structure_Å": "C 1.41 10.60 2.45; C 2.77 10.31 3.11; C 2.96 8.82 3.38; C 2.96 11.13 4.39"}}, {"copies": 2, "per_nm²": 1.4, "each_further_copy_eV": {"rev-vdW-DF2": 1.9, "r²SCAN+rVV10": 2.23, "optB88-vdW": 1.76, "RPBE": 3.05, "range": "1.29 eV, 58% of their mean size (0.47 eV without RPBE)", "signs": "agree"}, "mean_of_all_copies_eV": {"rev-vdW-DF2": 1.93, "r²SCAN+rVV10": 2.27, "optB88-vdW": 1.81, "RPBE": 3.02}, "in_rev-vdW-DF2": {"copies_by_their_bonds": {"C to 1 Al": 2}, "bonds_to_the_slab_Å": {"C–Al": "2.02 to 2.03"}, "to_the_nearest_other_copy_Å": "4.09", "mean_bader_charge_e": -0.73, "work_function_eV": 4.07, "largest_move_of_a_slab_atom_Å": 0.62, "structure_Å": "C 1.49 1.14 2.50; C 2.48 1.70 3.54; C 2.64 3.22 3.41; C 3.84 1.01 3.49; C 1.57 7.24 2.48; C 2.80 7.54 3.36; C 2.58 7.06 4.80; C 3.14 9.03 3.35"}}, {"copies": 3, "per_nm²": 2.1, "each_further_copy_eV": {"rev-vdW-DF2": 1.94, "r²SCAN+rVV10": 2.31, "optB88-vdW": 1.8, "RPBE": 3.1, "range": "1.30 eV, 57% of their mean size (0.51 eV without RPBE)", "signs": "agree"}, "mean_of_all_copies_eV": {"rev-vdW-DF2": 1.94, "r²SCAN+rVV10": 2.28, "optB88-vdW": 1.81, "RPBE": 3.05}, "in_rev-vdW-DF2": {"copies_by_their_bonds": {"C to 1 Al": 3}, "bonds_to_the_slab_Å": {"C–Al": "2.02 to 2.03"}, "to_the_nearest_other_copy_Å": "4.06 to 4.20", "mean_bader_charge_e": -0.73, "work_function_eV": 4.01, "largest_move_of_a_slab_atom_Å": 0.64, "structure_Å": "C 7.48 7.13 2.52; C 8.33 7.89 3.54; C 8.14 9.41 3.43; C 9.81 7.53 3.47; C 1.53 1.47 2.50; C 2.43 0.82 3.57; C 2.31 -0.71 3.58; C 3.89 1.25 3.45; C 1.80 7.50 2.48; C 2.93 6.81 3.26; C 3.25 7.52 4.57; C 2.61 5.34 3.50"}}, {"copies": 4, "per_nm²": 2.7, "each_further_copy_eV": {"rev-vdW-DF2": 1.73, "r²SCAN+rVV10": 2.09, "optB88-vdW": 1.55, "RPBE": 3.03, "range": "1.48 eV, 70% of their mean size (0.54 eV without RPBE)", "signs": "agree"}, "mean_of_all_copies_eV": {"rev-vdW-DF2": 1.88, "r²SCAN+rVV10": 2.23, "optB88-vdW": 1.75, "RPBE": 3.04}, "in_rev-vdW-DF2": {"copies_by_their_bonds": {"C to 1 Al": 4}, "bonds_to_the_slab_Å": {"C–Al": "2.02 to 2.03"}, "to_the_nearest_other_copy_Å": "3.85 to 4.13", "mean_bader_charge_e": -0.72, "work_function_eV": 4.04, "largest_move_of_a_slab_atom_Å": 0.64, "structure_Å": "C 10.53 10.75 2.48; C 9.74 11.72 3.37; C 10.38 11.83 4.77; C 8.28 11.31 3.49; C 10.47 4.54 2.52; C 9.52 5.17 3.57; C 8.07 4.72 3.39; C 9.63 6.70 3.60; C 1.49 1.37 2.48; C 1.86 2.68 3.19; C 3.37 2.84 3.35; C 1.16 2.81 4.55; C 1.52 7.22 2.53; C 2.48 7.86 3.55; C 2.52 9.39 3.41; C 3.89 7.27 3.49"}}, {"copies": 5, "per_nm²": 3.4, "mean_of_all_copies_eV": {"rev-vdW-DF2": 1.89, "r²SCAN+rVV10": 2.18, "optB88-vdW": 1.74, "RPBE": 3.11}, "in_rev-vdW-DF2": {"copies_by_their_bonds": {"C to 1 Al": 5}, "bonds_to_the_slab_Å": {"C–Al": "2.00 to 2.02"}, "to_the_nearest_other_copy_Å": "3.50 to 3.85", "mean_bader_charge_e": -0.71, "work_function_eV": 4.15, "largest_move_of_a_slab_atom_Å": 0.93, "structure_Å": "C 7.23 10.69 2.51; C 8.42 10.43 3.45; C 8.04 10.77 4.90; C 8.92 8.98 3.37; C 5.11 7.90 2.38; C 4.56 6.91 3.42; C 5.45 6.87 4.66; C 3.13 7.27 3.82; C 1.42 4.20 2.48; C 0.15 4.33 3.34; C -0.44 5.74 3.32; C 0.42 3.90 4.79; C 7.30 4.28 2.48; C 7.35 2.94 3.22; C 8.80 2.46 3.40; C 6.65 3.02 4.58; C 1.39 10.33 2.47; C 0.20 10.87 3.28; C 0.19 12.40 3.32; C 0.20 10.32 4.71"}}, {"copies": 6, "per_nm²": 4.1, "mean_of_all_copies_eV": {"rev-vdW-DF2": 1.88, "r²SCAN+rVV10": 2.14, "optB88-vdW": 1.73, "RPBE": 3.21}, "in_rev-vdW-DF2": {"copies_by_their_bonds": {"C to 1 Al": 6}, "bonds_to_the_slab_Å": {"C–Al": "2.00 to 2.01"}, "to_the_nearest_other_copy_Å": "3.51 to 3.75", "mean_bader_charge_e": -0.71, "work_function_eV": 4.08, "largest_move_of_a_slab_atom_Å": 0.85, "structure_Å": "C 1.44 10.26 2.44; C 0.23 10.57 3.34; C -0.08 12.06 3.37; C 0.45 10.04 4.76; C 1.44 4.22 2.44; C 0.24 4.52 3.34; C -0.09 6.02 3.37; C 0.47 4.01 4.77; C 4.86 2.09 2.38; C 3.96 1.42 3.42; C 4.43 0.01 3.75; C 3.90 2.25 4.71; C 4.86 8.14 2.38; C 3.96 7.46 3.42; C 4.44 6.05 3.75; C 3.90 8.29 4.71; C 7.35 10.60 2.46; C 8.58 10.25 3.31; C 8.43 10.81 4.73; C 8.82 8.74 3.38; C 7.36 4.55 2.46; C 8.58 4.19 3.31; C 8.45 4.76 4.72; C 8.82 2.68 3.37"}}, {"copies": 7, "per_nm²": 4.8, "mean_of_all_copies_eV": {"rev-vdW-DF2": 2.09, "r²SCAN+rVV10": 2.33, "optB88-vdW": 1.94, "RPBE": 3.58}, "in_rev-vdW-DF2": {"copies_by_their_bonds": {"C to 1 Al": 7}, "bonds_to_the_slab_Å": {"C–Al": "1.99 to 2.05"}, "to_the_nearest_other_copy_Å": "3.32 to 3.40", "work_function_eV": 3.95, "largest_move_of_a_slab_atom_Å": 1.02, "structure_Å": "C 11.09 8.31 2.14; C 10.45 7.56 3.31; C 10.77 6.07 3.24; C 10.94 8.12 4.66; C 11.13 2.34 2.14; C 10.20 1.70 3.19; C 10.05 2.53 4.47; C 10.64 0.29 3.55; C 4.64 1.93 2.33; C 5.30 0.93 3.30; C 4.51 0.74 4.59; C 6.71 1.34 3.69; C 7.33 4.41 2.34; C 6.88 5.65 3.11; C 5.36 5.75 3.17; C 7.42 5.66 4.55; C 1.35 10.66 2.51; C 2.40 10.05 3.46; C 2.57 8.53 3.30; C 2.04 10.36 4.92; C 7.77 10.35 2.45; C 7.27 9.40 3.56; C 5.76 9.35 3.67; C 7.86 9.78 4.92; C 1.92 4.66 2.64; C 1.28 4.11 3.93; C 1.55 5.06 5.10; C 1.82 2.73 4.29"}}, {"copies": 8, "per_nm²": 5.5, "mean_of_all_copies_eV": {"rev-vdW-DF2": 2.33, "r²SCAN+rVV10": 2.62, "optB88-vdW": 2.17, "RPBE": 3.93}, "in_rev-vdW-DF2": {"copies_by_their_bonds": {"C to 1 Al": 8}, "bonds_to_the_slab_Å": {"C–Al": "2.01 to 2.05"}, "to_the_nearest_other_copy_Å": "3.15 to 3.40", "mean_bader_charge_e": -0.69, "work_function_eV": 4.1, "largest_move_of_a_slab_atom_Å": 1.0, "structure_Å": "C 7.18 10.70 2.44; C 7.36 9.66 3.55; C 6.68 8.34 3.25; C 6.96 10.19 4.94; C 4.94 5.23 2.53; C 4.21 5.42 3.87; C 3.52 6.78 3.96; C 5.10 5.27 5.12; C 10.44 8.07 2.54; C 10.80 7.26 3.80; C 9.96 7.67 5.02; C 12.27 7.34 4.17; C 10.77 -0.26 2.30; C 10.19 -0.49 3.72; C 9.59 0.80 4.28; C 11.20 -1.00 4.74; C 1.33 4.45 2.49; C 1.48 3.38 3.58; C 0.78 2.07 3.29; C 1.07 3.89 4.97; C 10.05 3.99 2.42; C 8.80 4.13 3.30; C 9.11 4.05 4.81; C 8.04 5.41 3.05; C 1.42 9.82 2.30; C 2.43 10.50 3.24; C 3.84 10.21 2.75; C 2.37 10.08 4.72; C 4.25 1.71 2.45; C 4.94 1.18 3.71; C 6.32 1.78 3.86; C 4.12 1.43 4.99"}}, {"copies": 9, "per_nm²": 6.2, "mean_of_all_copies_eV": {"rev-vdW-DF2": 2.86, "r²SCAN+rVV10": 3.14, "optB88-vdW": 2.7, "RPBE": 4.57}, "in_rev-vdW-DF2": {"copies_by_their_bonds": {"C to 1 Al": 8, "C to 2 Al": 1}, "bonds_to_the_slab_Å": {"C–Al": "1.99 to 2.25"}, "to_the_nearest_other_copy_Å": "3.07 to 3.26", "mean_bader_charge_e": -0.72, "work_function_eV": 3.89, "largest_move_of_a_slab_atom_Å": 1.57, "structure_Å": "C 11.79 7.83 3.24; C 11.97 7.18 4.64; C 11.29 8.01 5.75; C 13.38 6.87 5.12; C 10.62 11.16 2.41; C 10.42 10.81 3.93; C 9.05 11.10 4.58; C 11.45 11.47 4.86; C 5.15 5.38 2.89; C 4.79 4.86 4.32; C 4.54 6.01 5.31; C 5.84 3.98 5.02; C 1.63 4.44 2.59; C 1.61 3.28 3.61; C 0.94 2.01 3.11; C 1.12 3.65 5.02; C 7.76 0.70 1.80; C 8.08 1.77 2.85; C 9.55 1.86 3.17; C 7.53 3.10 2.37; C 10.51 4.77 2.91; C 9.44 4.85 4.03; C 9.88 4.54 5.48; C 8.70 6.16 3.98; C 1.78 10.56 2.40; C 2.88 9.84 3.18; C 2.93 8.37 2.83; C 2.72 10.04 4.69; C 4.46 1.81 2.62; C 4.21 0.76 3.72; C 3.67 1.32 5.07; C 5.43 -0.07 4.07; C 5.98 9.16 1.53; C 6.83 8.44 2.59; C 6.33 8.71 4.02; C 8.29 8.85 2.51"}}], "denser_layers": "The search stopped once further copies bound over 3.5 eV more weakly than a lone one on PET-MAD. ", "unevenness": "In rev-vdW-DF2 these counts lie above patches of a thinner and a denser layer: 3 (0.16 eV a cell). Either the copies gather into islands, or the denser layer rebuilds the face, or the cell or the search missed a lower arrangement.", "lower_structures": ["In rev-vdW-DF2, with 9 in the cell, a start in which one of the slab's atoms left its site ended 0.92 eV a cell lower, so that layer is at best metastable."], "whether_the_methods_agree_on_further_copies": {"margin_eV": 0.05, "on_each_member's_sign": {"agree": 4, "disagree": 0}, "on_each_pair's_order": {"agree": 1, "disagree": 1, "too_close_to_tell": 4}}, "doubts": ["Some of these results are doubtful; see the notes after them."], "notes_on_the_results": {"doubts": ["With 5, 6, 7, 8, 9 in the cell, atoms of the slab move by up to 1.6 Å, which the listed structures don't show. So those energies include a lifting of atoms or a rebuilding of the face, which wasn't searched for itself. They can lie several eV a cell above the lowest, so no further copy's energy is listed between such a row and the next."]}, "run_times": ["a search for a fragment's layers with the learned potential PET-MAD (218 atoms): 6,334 s on 16 vCPUs (AMD EPYC).", "anneals by molecular dynamics, and relaxations with a learned potential, and not DFT, 9 runs (101 to 205 atoms): 93 to 161 s each on one shared H100.", "relaxations with a learned potential, and not DFT, 9 runs (101 to 205 atoms): 2 to 3 s each on one shared H100.", "rev-vdW-DF2 relaxation of a slab in our DFT code, 35 runs (88 to 192 atoms): 45 to 558 s each on 16 vCPUs (AMD EPYC).", "rev-vdW-DF2 single point on a slab in our DFT code, with a search for lower electronic states, 10 runs (88 to 192 atoms): 40 to 446 s each on 16 vCPUs (AMD EPYC).", "r²SCAN+rVV10 single point on a slab in our DFT code, with a search for lower electronic states, 9 runs (88 to 192 atoms): 124 to 271 s each on 16 vCPUs (AMD EPYC).", "optB88-vdW single point on a slab in our DFT code, with a search for lower electronic states, 9 runs (88 to 192 atoms): 56 to 86 s each on 16 vCPUs (AMD EPYC).", "RPBE single point on a slab in our DFT code, with a search for lower electronic states, 9 runs (88 to 192 atoms): 32 to 78 s each on 16 vCPUs (AMD EPYC).", "rev-vdW-DF2 relaxation of a slab in our DFT code, 4 runs (205 atoms): 164 to 388 s each on 32 vCPUs (AMD EPYC).", "rev-vdW-DF2 single point on a slab in our DFT code, with a search for lower electronic states (205 atoms): 231 s on 32 vCPUs (AMD EPYC).", "r²SCAN+rVV10 single point on a slab in our DFT code, with a search for lower electronic states (205 atoms): 135 s on 32 vCPUs (AMD EPYC).", "optB88-vdW single point on a slab in our DFT code, with a search for lower electronic states (205 atoms): 49 s on 32 vCPUs (AMD EPYC).", "RPBE single point on a slab in our DFT code, with a search for lower electronic states (205 atoms): 36 s on 32 vCPUs (AMD EPYC)."]}